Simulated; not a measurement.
{"formula": "TeO2", "space_group": "P4_12_12", "property": "point defect", "of": {"defect": "Nb on Te's site"}, "method": {"name": "r²SCAN supercell at one k-point, searched from several starting structures in PBEsol, corrected for its size, and set against HSE06's band edges", "program": "VASP 6.6.1, with our DFT code for the band edges and the permittivity, and pydefect 0.10.1 for the correction", "known_error": "Twenty donors' levels were 0.15 eV from measured ones on average, but the seven deeper than 0.1 eV were 0.4 off and the worst 1.4; formation energies were 0.5 eV off for Schottky and Frenkel pairs, nearly all in halides, and a like calculation of neutral oxygen vacancies was 0.8 eV off."}, "notes": ["Charges from +1 to −3 were calculated, in a supercell of 48 atoms whose images lie 9.7 Å apart. There, at one mean-value k-point, away from Γ, VASP relaxed 23 defect structures with PBEsol, and then, with r²SCAN, the best at each charge that the defect held. A relaxation stops, often at its first step in the second functional, once it is predicted to gain under 4 meV more in the first or 8 meV in the second, and that gain is counted. One that runs out of steps may have up to 50 meV left. The size correction (after Kumagai and Oba) uses a static permittivity of 20 to 24 by axis.", "The band edges are HSE06's, by our DFT code, 4.2 eV apart. Aligned by the mean electrostatic potential, HSE06's valence-band top lies 0.50 eV below r²SCAN's, and its conduction-band bottom 0.25 eV above r²SCAN's, whose gap is 3.40 eV with the supercell's settings. These values leave out spin–orbit coupling, which narrows the ground state's gap by 0.09 eV. Unless it is said below, a deep level stays put while those edges move, so its depth changes by that edge's shift.", "Only the nearest neighbours are listed, so longer bonds may be left out.", "The remaining notes are on the crystal's structure and ground state.", "The gap in r²SCAN is typically 20 to 30% too narrow, by our tests."], "caution": "Some of these results are doubtful; see the notes after them.", "structure": {"cell": {"a": 4.845, "c": 7.704}, "sites": [["Te", "4a", 0.0299, 0.0299, 0], ["O", "8b", 0.1389, 0.262, 0.184]], "relaxed_in": "r²SCAN", "starting_structure": "a calculated one from the Materials Project"}, "values": {"stable_charges": null, "transition_levels": null}, "ground_state": {"method": "r²SCAN", "program": "our DFT code", "energy_above_hull_meV_per_atom": 0, "magnetic_order": "none"}, "notes_on_the_results": {"notes": ["The defect's levels aren't settled, since at a charge of −3 the whole cell rearranged. Started from the same rearrangement, the perfect supercell gains nothing that matters in PBEsol, so the rearrangement is the defect's own, and reaches too far for this cell.", "The study goes on without counting those runs of the defect, so none of the numbers below is settled. That leaves no calculated state at a charge of −3, though one there may be stable. It may lie far lower, so any formation energy below may be far too high, and any charge beyond those that were calculated is a guess. As the Fermi level rises through the gap, the defect's charge goes from +1 to −1, then −2. (+1/−1) lies 2.62 eV above the valence-band top and 1.54 eV below the conduction-band bottom. It takes more than one electron at once (negative U), and there the charge 0 lies 0.18 eV higher. (−1/−2) lies 3.78 eV above the valence-band top and 0.38 eV below the conduction-band bottom. A missing state could only deepen the donor level.", "At a charge of +1, it has 4 O at 1.82 to 2.01 Å, where Te had 4 O at 1.88 to 2.13 Å. At a charge of −1, it has 5 O at 1.84 to 2.06 Å, where Te had 4 O at 1.88 to 2.13 Å, and one O atom has moved 1.5 Å towards the defect's site. At a charge of −2, with one unpaired electron and 46% of the atoms' spin on one Te, it has 5 O at 1.86 to 2.03 Å, where Te had 4 O at 1.88 to 2.13 Å, and one O atom has moved 1.5 Å towards the defect's site.", "Formation energy, not settled: 2.07 eV with the Fermi level in mid-gap (−0.01 eV at the valence-band top and 0.69 eV at the conduction-band bottom), under the conditions of growth that favour the defect most, with chemical potentials, counted from the elements at 0 K, of −6.27 eV for Nb and 0.00 eV for Te, in equilibrium with elemental Te and solid Nb₂Te₄O₁₃ from the Materials Project. Where the energy is below zero, the defect would form until it had moved the Fermi level.", "At a charge of −1 the defect can capture a hole from the valence-band top, which frees 2.44 eV. Its luminescence isn't settled, since its levels aren't, so these numbers are only for information. The atoms then move, by 4.7 amu^½ Å in mass-weighted distance, and give 0.80 eV to phonons, so the emission peaks at 1.64 eV. Of that relaxation, 0.17 eV is the correction for the cell's size, mostly for the ions' polarisation beyond it. The motion and its forces are only those within the cell. By the forces that set off that motion, the phonons' mean energy is 47 meV, and so the Huang–Rhys factor is 17. That makes the band 0.46 eV wide at half its height in the cold, and 0.54 eV at 300 K. The two states' parabolas cross 0.84 eV up, which is the classical barrier to capture without light. Any error in HSE06's gap passes into these energies. This capture is at the level (0/−1), 2.44 eV above the valence-band top and 1.72 eV below the conduction-band bottom. That isn't among the levels above, since the state at a charge of 0 misses being stable by 0.18 eV where it comes nearest. In that state, with one unpaired electron and 61% of the atoms' spin on one Te, it has 5 O at 1.82 to 2.06 Å, where Te had 4 O at 1.88 to 2.13 Å, and one O atom has moved 1.3 Å towards the defect's site.", "At a charge of −3 at least one starting structure didn't settle, or rearranged the whole cell, and is left out. Where Nb has a partly filled d or f shell, its levels are less sure, since r²SCAN misplaces such a shell.", "These further numbers aren't settled. A state at a charge of −3 isn't counted, since the whole cell rearranged. If it is counted, then by r²SCAN's own states, at +1, 0, −1, −2 and −3, (−1/−3) lies 1.01 eV below the conduction-band bottom.", "Another form of this crystal is 1 meV per atom lower, so this one may be unstable to a distortion that this supercell can't hold.", "The remaining notes are on the crystal's structure and ground state.", "The crystal's relaxation began in space group P2_12_12_1 with 12 atoms in the primitive cell, and ended within 0.03 Å of the higher symmetry of space group P4_12_12."]}, "run_times": {"this_property": ["Our DFT code, r²SCAN single point, 2 runs (12 atoms): 14 s (75 k-points) and 18 s (216 k-points) on 4 vCPUs (AMD EPYC).", "Our DFT code, HSE06 single point with band energies (12 atoms, 32 k-points, bands at 3 k-points): 34 s on 16 vCPUs (AMD EPYC).", "Our DFT code, r²SCAN single point with band energies (12 atoms, 96 k-points, bands at 4 k-points): 7 s on 4 vCPUs (AMD EPYC).", "Our DFT code, r²SCAN DFPT Γ-point phonons, permittivity and Born charges with their ground state (12 atoms, 75 k-points, further k-points of its own for the field's response): 28 s on 16 vCPUs (AMD EPYC).", "pydefect, finite-size charge corrections, 24 runs: 2 to 3 s each on 4 vCPUs (AMD EPYC), summing to 52 s.", "Its runs, timed or not, include those on the perfect crystal, and any on an element, but not those behind its hull of competing phases."]}}